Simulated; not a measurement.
{"formula": "CsMnTc2O8", "space_group": "C2/m", "property": "magnetic ground state among collinear orders", "method": {"name": "r²SCAN", "program": "dft", "known_error": "On oxides and halides that come out as metals without a U in our tests, it told rightly whether a magnet has a net moment or is an antiferromagnet in 25 of 44, and gave moments to 32 of 38 that have no magnetic order. Its competing phases and elements may have used any of our builds. Put on one zero, their energies agreed within 0.13 meV per atom in nine of ten, but about one magnetic run in fifty ended in another state."}, "notes": ["The moments are spins alone, and a site's is that within a sphere whose radius is about 0.4 of its atom's shortest bond.", "Without a U, r²SCAN can turn an insulating oxide or halide with moments into a metal.", "r²SCAN can give a metal moments that are too large, or that the real one lacks, and can choose the wrong order."], "caution": "Some of these results are doubtful; see the notes after them.", "values": {"magnetic_order": "ferromagnetic", "kind_of_order_is_decided_in_this_method": false, "net_moment_μB_per_formula_unit": 4.0, "magnetisation_T": 0.21, "site_moments_μB": {"Mn": 3.85, "Tc": -0.11}, "spin_polarisation_at_fermi_level_percent": -100, "whole_band_gap_of_the_insulating_spin_eV": 1.29, "list_of_orders": [{"order": "parallel spins", "energy_meV_per_magnetic_atom": 0}, {"order": "spins opposed in none of the Mn–Mn pairs at 5.40 Å and all at 8.56 Å", "energy_meV_per_magnetic_atom": 1.5}, {"order": "spins opposed in half of the Mn–Mn pairs at 5.40 Å and none at 8.56 Å", "energy_meV_per_magnetic_atom": 32}, {"order": "spins opposed in half of the Mn–Mn pairs at 5.40 Å and all at 8.56 Å", "energy_meV_per_magnetic_atom": 32}, {"order": "spins opposed in all of the Mn–Mn pairs at 5.40 Å and none at 8.56 Å", "energy_meV_per_magnetic_atom": 45}]}, "structure": {"cell": {"a": 9.093, "b": 5.836, "c": 8.564, "beta": 96.68}, "sites": [["Cs", "2a", 0, 0, 0], ["Mn", "2c", 0, 0, 0.5], ["Tc", "4i", 0.3776, 0, 0.6965], ["O", "4i", 0.2237, 0, 0.5548], ["O", "4i", 0.3215, 0, 0.8818], ["O", "8j", 0.0177, 0.2535, 0.3291]], "relaxed_in": "r²SCAN", "starting_structure": "a calculated one from the Alexandria database"}, "ground_state": {"method": "r²SCAN", "program": "dft", "energy_above_hull_meV_per_atom": 101}, "notes_on_the_results": {"notes": ["By their coarse meshes of k-points, the list's energies can be several meV off.", "The polarisation is averaged over about 0.1 eV, and is negative since it favours the minority spin.", "The magnetic order is undecided, since the lowest states are too close to rank with confidence. One of them has opposed spins and no net moment, and the values are for another.", "This is the lowest state found from 18 collinear starts. The list's distances and energies, per Mn, are from rougher runs with fewer k-points, on the structure relaxed from parallel spins. With the full k-points, and relaxed only where that promised a gain, the best other state lies 1.2 meV per Mn higher. The list leaves out further states, from +46 up.", "The ground state's Fermi level lies about 0.3 eV above a gap of about 0.7 eV, with 1 electron between them for every 12 atoms. It is a half-metal, with its gap in the majority spin."]}}